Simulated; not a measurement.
{"formula": "Ta5W", "space_group": "Cmmm", "property": "electric field gradients and quadrupole couplings", "method": {"name": "r²SCAN", "program": "dft", "known_error": "In our tests on 74 crystals, 83 quadrupole couplings of various elements lay typically 10% from the measured ones, and within 25% four times in five, though small ones can be far off."}, "notes": ["The gradients are for atoms at rest. Vzz is the tensor's principal value of largest size. A coupling is the size of eQVzz/h, for the isotope's tabulated quadrupole moment Q (Stone, IAEA, INDC(NDS)-0833, 2021). A site's number counts its element's sites in the structure's order.", "Spin–orbit coupling is left out, which can move the gradients at and beside Ta and W. In our tests it moved some heavy elements' by next to nothing, and Bi's in Bi₂Se₃ by over half.", "We haven't compared a gradient at W with measurement, so the known error doesn't cover it."], "caution": "Some of these results are doubtful; see the notes after them.", "values": {"sites": {"Ta1": {"Vzz_1e21_V_per_m2": -8.93, "asymmetry": 0.04, "Vzz_axis": "along a", "isotope": "181Ta", "quadrupole_coupling_size_MHz": 685, "highest_NQR_line_MHz": 147}, "Ta2": {"Vzz_1e21_V_per_m2": 5.72, "asymmetry": 0.16, "Vzz_axis": "along a", "isotope": "181Ta", "quadrupole_coupling_size_MHz": 439, "highest_NQR_line_MHz": 93.7}, "Ta3": {"Vzz_1e21_V_per_m2": 1.39, "asymmetry": 0.86, "Vzz_axis": "along c", "isotope": "181Ta", "quadrupole_coupling_size_MHz": 107, "highest_NQR_line_MHz": 21.1}, "W": {"Vzz_1e21_V_per_m2": -1.97, "asymmetry": 0.77}}}, "structure": {"cell": {"a": 4.637, "b": 13.969, "c": 3.267}, "sites": [["Ta", "2a", 0, 0, 0], ["Ta", "4i", 0, 0.3386, 0], ["Ta", "4j", 0, 0.1694, 0.5], ["W", "2c", 0.5, 0, 0.5]], "relaxed_in": "r²SCAN", "starting_structure": "a calculated one from the Alexandria database"}, "ground_state": {"method": "r²SCAN", "program": "dft", "energy_above_hull_meV_per_atom": 14, "magnetic_order": "none"}, "notes_on_the_results": {"notes": ["At Ta3, a coarser mesh of k-points changes the gradient by 8%.", "By Löwdin's projections, Ta1's d orbitals hold 4.06 electrons, and dxy + dx²−y² − (dxz + dyz)/2 − dz² is +0.01, with z along the axis of Vzz; Ta2's d orbitals hold 4.14 electrons, and dxy + dx²−y² − (dxz + dyz)/2 − dz² is −0.02, with z along the axis of Vzz; Ta3's d orbitals hold 4.11 electrons, and dxy + dx²−y² − (dxz + dyz)/2 − dz² is 0.00, with z along the axis of Vzz. These counts move charge from anions to cations, so they compare only between sites with like neighbours, and to about 0.03 electron. A positive imbalance makes Vzz more positive, but uneven p orbitals, which aren't counted, often outweigh it.", "At W, a coarser mesh of k-points may change the gradient by up to a quarter, or by 0.04 × 10²¹ V/m² where it is small.", "Where the asymmetry is near 1, Vzz's sign and axis say little."]}, "run_times": {"this_property": ["r²SCAN single point with electric field gradients (6 atoms, 3,900 k-points): 16 s on 16 vCPUs (AMD EPYC).", "r²SCAN single point with electric field gradients (6 atoms, 1,800 k-points): 23 s on 4 vCPUs (AMD EPYC).", "r²SCAN single point (6 atoms, 864 k-points): 18 s on 4 vCPUs (AMD EPYC).", "Together these used 7.0 vCPU-minutes."]}}